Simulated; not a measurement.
{"formula": "RhPd4Cu5", "space_group": "P4/mmm", "property": "relaxed structure and formation energy", "method": {"name": "r²SCAN", "program": "dft", "known_error": "On alloys and other crystals with few anions or none in our tests, it missed measured formation enthalpies by 0.05 eV per atom and volumes by 1.5% on average. Its competing phases and elements may have used any of our builds. Put on one zero, their energies agreed within 0.13 meV per atom in nine of ten, but about one magnetic run in fifty ended in another state."}, "notes": ["A learned potential took the relaxation's first steps, and DFT finished it. No distortion of lower symmetry was looked for, except any that an order of spins or orbitals brings, so the crystal may be unstable against one.", "The hull is built from a list of measured and predicted phases of these elements, in the same method. Most of those were relaxed by a learned potential and then loosely by DFT, which in a few left the potential's cell as it was.", "In our tests the cohesive energies of 22 transition metals missed by 0.4 eV per atom on average, and a compound carries its elements' errors in proportion.", "The states at the Fermi level are averaged over about 0.1 eV.", "A label such as Pd1 counts that element's sites, in the structure's order.", "The formation energy is relative to fcc Rh, fcc Pd (ferromagnetic in r²SCAN, unlike the real metal; the moments lower that metal by about 10 meV per Pd atom) and fcc Cu.", "Our list of phases has no other structure of this formula, so none was compared.", "The calculation leaves out spin–orbit coupling, which is strong on Rh, and can change or remove the moments, and with them the order and any gap.", "r²SCAN can give a metal moments that are too large, or that the real one lacks, and can choose the wrong order."], "caution": "Some of these results are doubtful; see the notes after them.", "values": {"formation_energy_eV_per_atom": -0.065, "energy_above_hull_meV_per_atom": 44, "cohesive_energy_eV_per_atom": 4.2, "band_gap_eV": 0.0, "states_at_fermi_level_per_eV_per_atom": 0.58, "unenhanced_sommerfeld_coefficient_mJ_per_K2_per_mol_of_atoms": 1.37, "density_g_per_cm3": 10.68, "volume_Å3_per_atom": 13.15, "magnetic_order": "ferromagnetic", "kind_of_order_is_decided_in_this_method": false, "net_moment_μB_per_formula_unit": 1.49, "dimensions_of_bonding": 3, "is_polar": false, "nearest_neighbours_Å": {"Rh–Cu": 2.55, "Pd–Cu": 2.58}, "neighbours": {"Rh": "8 Cu at 2.55 Å, 2 Pd at 2.90 Å and 4 Rh at 3.00 Å", "Pd1": "8 Cu (4 at 2.58 and 4 at 2.59 Å), 1 Rh at 2.90 Å and 5 Pd (1 at 2.96 and 4 at 3.00 Å)", "Pd2": "8 Cu at 2.58 Å and 6 Pd (2 at 2.96 and 4 at 3.00 Å)", "Cu1": "8 Pd at 2.58 Å and 6 Cu (2 at 2.95 and 4 at 3.00 Å)", "Cu2": "4 Rh at 2.55 Å, 4 Pd at 2.58 Å and 6 Cu (1 at 2.85, 1 at 2.96 and 4 at 3.00 Å)", "Cu3": "8 Pd (4 at 2.58 and 4 at 2.59 Å) and 6 Cu (1 at 2.95, 1 at 2.96 and 4 at 3.00 Å)"}, "lowest_mixture_of_other_formulas": [{"formula": "Pd3Cu4", "space_group": "R-3", "share_of_atoms": 0.7, "formation_energy_eV_per_atom": -0.121, "structure_is_from": "Alexandria"}, {"formula": "PdCu", "space_group": "Pm-3m", "share_of_atoms": 0.2, "formation_energy_eV_per_atom": -0.124, "structure_is_from": "the Materials Project"}, {"formula": "Rh", "share_of_atoms": 0.1}], "energy_above_that_mixture_meV_per_atom": 44}, "structure": {"cell": {"a": 2.995, "c": 14.664}, "sites": [["Rh", "1a", 0, 0, 0], ["Pd", "2g", 0, 0, 0.1976], ["Pd", "2g", 0, 0, 0.3991], ["Cu", "1d", 0.5, 0.5, 0.5], ["Cu", "2h", 0.5, 0.5, 0.0972], ["Cu", "2h", 0.5, 0.5, 0.2988]], "relaxed_in": "r²SCAN", "before_relaxation": {"source": "a calculated one from the Alexandria database", "space_group": "P4/mmm", "cell": {"a": 3, "c": 15.174}, "sites": [["Rh", "1a", 0, 0, 0], ["Pd", "2g", 0, 0, 0.1983], ["Pd", "2g", 0, 0, 0.3993], ["Cu", "1d", 0.5, 0.5, 0.5], ["Cu", "2h", 0.5, 0.5, 0.098], ["Cu", "2h", 0.5, 0.5, 0.2993]]}}, "notes_on_the_results": {"notes": ["The magnetic order is undecided, since the lowest states are too close to rank with confidence."]}, "run_times": {"relaxation_and_ground_state": ["The learned potential PET-MAD, first guess at the structure, which DFT may not use (10 atoms): 12 s on 4 vCPUs (Intel Xeon).", "r²SCAN single point, 5 runs (10 atoms): from 12 s (288 k-points, light settings) to 47 s (676 k-points, spin-polarised) on 4 vCPUs, summing to 1.8 min.", "r²SCAN single point, 6 runs (spin-polarised): from 15 s (20 atoms, 144 k-points, light settings) to 90 s (40 atoms, 72 k-points, light settings) on 16 vCPUs, summing to 4.3 min.", "r²SCAN relaxation (10 atoms, 324 k-points, spin-polarised, 5 steps): 9 s on 16 vCPUs (AMD EPYC).", "r²SCAN single point, 2 runs (20 atoms, 144 k-points, spin-polarised, light settings): 35 to 40 s each on 16 vCPUs.", "r²SCAN single point with band energies (10 atoms, 676 k-points, bands at 169 k-points, spin-polarised): 26 s on 16 vCPUs (Intel Xeon).", "Together these used 1.8 vCPU-hours."]}}